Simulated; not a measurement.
{"formula": "TiOCl", "space_group": "Pmmn", "property": "relaxed structure and ground state", "method": {"name": "revPBE+D3", "program": "dft", "in_general": "The crystal is relaxed with density functional theory in a plane-wave PAW code, using revPBE+D3, with spin. That is revPBE, a GGA functional, with the D3(BJ) correction for dispersion forces. DFT starts from a learned potential's guess (PET-MAD or PET-OMat) where that lies near the starting structure, and from the starting structure too where the guess goes far. A few collinear magnetic orders are tried wherever a moment survives, and the relaxation keeps the starting symmetry unless such an order lowers it. All this is at 0 K, for perfectly ordered crystals, without zero-point energy, spin–orbit coupling or a Hubbard U."}, "values": {"volume_Å3_per_atom": 15.6, "density_g_per_cm3": 3.52, "formation_energy_eV_per_atom": -2.276, "band_gap_eV": 0.0, "magnetic_order": "none"}, "structure": {"origin_choice": 2, "cell": {"a": 3.218, "b": 3.98, "c": 7.308}, "sites": [["Ti", "2a", 0.25, 0.25, 0.0963], ["O", "2b", 0.25, 0.75, 0.0853], ["Cl", "2b", 0.25, 0.75, 0.6602]], "relaxed_in": "revPBE+D3", "starting_structure": "a measured one from the Crystallography Open Database", "before_relaxation": {"space_group": "Pmmn", "origin_choice": 2, "cell": {"a": 3.361, "b": 3.786, "c": 8.045}, "sites": [["Ti", "2a", 0.25, 0.25, 0.1193], ["O", "2b", 0.25, 0.75, 0.0554], ["Cl", "2b", 0.25, 0.75, 0.668]]}}, "measured": ["Measured at an unlisted temperature: a = 3.361 Å, b = 3.786 Å and c = 8.045 Å (Zhurnal Neorganicheskoi Khimii 35, 1945, 1990; COD 1534961). The relaxed volume is 8.6% smaller. In the measured cell, the relaxed fractional coordinates put every atom within 0.25 Å of its measured place."], "notes_on_the_results": {"notes": ["Relaxed TiOCl: space group Pmmn, 6 atoms in the primitive cell, 15.60 Å³ per atom, 3.52 g/cm³", "Neighbours: Ti has 4 O (2 at 1.99 and 2 at 2.09 Å) and 2 Cl at 2.40 Å [TiO₄Cl₂ octahedron, angles 84 to 101°]. O has 4 Ti (2 at 1.99 and 2 at 2.09 Å). Cl has 2 Ti at 2.40 Å (84° apart). The shortest Ti–Ti distance is 2.92 Å.", "The strongest bonds, judged by their lengths, form layers, and the shortest contact between those is Cl–Cl at 3.47 Å.", "DFT ends in this structure both from the starting structure and from a learned potential's guess.", "Formation energy: −2.276 eV per atom, from ω-Ti (space group P6/mmm; revPBE+D3 puts this form 19 meV per atom lower than hcp Ti), O₂ molecules and Cl₂ molecules.", "Magnetism: no moments. No lower state came from starting with parallel or opposed spins.", "Band gap (revPBE+D3): none, so it is a metal. The density of states at the Fermi level, averaged over about 0.1 eV, is 0.52 per eV per atom."]}, "run_times": {"this_calculation": ["revPBE+D3 single point, 33 runs: from 3 s (6 atoms, 210 k-points, light settings) to 16 s (12 atoms, 108 k-points, spin-polarised, light settings) on 4 vCPUs, summing to 4.8 min.", "revPBE+D3 single point (24 atoms, 54 k-points, spin-polarised, light settings): 5 s on 16 vCPUs (AMD EPYC).", "revPBE+D3 relaxation, 5 runs (6 atoms): from 13 s (432 k-points, 7 steps) to 30 s (384 k-points, 11 steps) on 4 vCPUs, summing to 1.9 min.", "revPBE+D3 relaxation, 7 runs: from 8 s (6 atoms, 900 k-points, 8 steps) to 64 s (12 atoms, 200 k-points, spin-polarised, 15 steps) on 16 vCPUs, summing to 3.5 min.", "revPBE+D3 single point with band energies (6 atoms, 480 k-points, bands at 394 k-points): 17 s on 4 vCPUs (Intel Xeon).", "s-dftd3, D3 dispersion energies at several volumes (6 atoms): 1 s on 4 vCPUs (Intel Xeon).", "Together these used 85 vCPU-minutes."]}}